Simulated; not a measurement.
{"formula": "MgP4", "space_group": "P2_1/c", "property": "self-trapping of a carrier as a small polaron", "of": {"carrier": "electron"}, "method": {"name": "r²SCAN supercell at one k-point, searched from several distortions in PBEsol, with the carrier's self-interaction avoided by taking its energy from an orbital of the distorted, neutral cell and its forces from a run with a twentieth of it", "program": "VASP 6.6.1, with our DFT code for the permittivities", "known_error": "In 34 cases in oxides and halides, of which only three were free holes, it agreed with measurement on whether a carrier traps itself."}, "notes": ["A starting distortion around a single atom was calculated for Mg, and for no other element."], "values": {"trapping_energy_eV": 0.0}, "structure": {"cell": {"a": 5.176, "b": 5.104, "c": 7.56, "beta": 98.76}, "sites": [["Mg", "2a", 0, 0, 0], ["P", "4e", 0.2536, 0.206, 0.7536], ["P", "4e", 0.3975, 0.6086, 0.0994]], "relaxed_in": "r²SCAN", "starting_structure": "a measured one from the Crystallography Open Database"}, "ground_state": {"method": "r²SCAN", "program": "our DFT code", "energy_above_hull_meV_per_atom": 0, "magnetic_order": "none"}, "notes_on_the_results": {"notes": ["The supercell has 50 atoms, and its images lie 9.8 Å apart. In that cell, at one mean-value k-point, away from Γ, VASP relaxed three starting distortions with PBEsol, in which none bound the electron, and then the likeliest of them with r²SCAN. In r²SCAN, at that k-point, the undistorted cell's lowest empty orbital is 96% on P, counting only what lies within spheres about the atoms, which would miss much of it if it is s-like.", "No self-trapped electron was found. From the likeliest starting structure it spread too far to count as localised in both functionals, even when the forces that it exerts on the atoms were artificially increased. So the trapping energy is given as 0. A large polaron, wider than the cell, isn't ruled out.", "The remaining notes are on the crystal's structure and ground state.", "At its size, the gap in r²SCAN is typically 20 to 40% too narrow, by our tests, and can be under half the real one."]}, "run_times": {"this_property": ["Our DFT code, r²SCAN single point (10 atoms, 48 k-points): 5 s on 4 vCPUs (Intel Xeon 6975P-C).", "Our DFT code, r²SCAN DFPT Γ-point phonons, permittivity and Born charges with their ground state (10 atoms, 120 k-points, further k-points of its own for the field's response): 48 s on 16 vCPUs (AMD EPYC)."]}}